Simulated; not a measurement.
{"material": "amorphous Si₆₉Mg₃₁ oxynitride with 50% N", "family": "silicate glasses and oxynitrides", "design": {"base": "Si", "second": "Mg", "second_percent": 31, "third": null, "third_percent": 0, "fourth": null, "fourth_percent": 0, "nitrogen": 50}, "nominal_atomic_percent": {"Mg": 13.18, "N": 28.74, "O": 28.74, "Si": 29.34}, "method": "One cell of this glass, which learned potentials quenched from the melt and DFT then relaxed. One cell's values scatter about the glass's. Springs kept the hot anions from pairing. So fast a quench leaves more disorder than a real glass has, and the composition may really crystallise or unmix. VASP then calculated the cells in r²SCAN+rVV10 at one k-point, without spin. A cell counts as relaxed if no force is over 0.15 eV/Å. A learned potential proposes how the ions follow a strain or a field, and directions in which it slides are pinned. That can leave one cell's modulus a fifth too high. The moduli are Voigt's averages, an upper bound. Neighbours are counted within 1.32 times the cation's usual distance to its three nearest anions, and their means are over the cations. The mean bond length averages each kind of bond's median. The formation energy is from the elements' crystals and molecules, whose runs had their own cutoff and k-meshes, with no correction. The electrons' responses are plain r²SCAN's. The spectrum is of independent electrons on a finer mesh, with the empty bands raised by HSE06's shift. Tauc's line is fitted where α is 30,000 to 200,000 per cm, and no gap is given where it ends well below the cells' lowest transitions. The index is at 633 nm, from ε∞ in a finite field, with that spectrum's dispersion.", "check_against_measurements": {"summary": "Against measurements on dense films and bulk glasses of oxides and oxynitrides, this method's mean error, and its root-mean-square error in a change, were: density 1% low and 5% (45 cases); Young's modulus 18% low and 21% (29 cases); index 1% high and 3% (34 cases); dielectric constant κ 3% low and 37% (76 cases); Tauc gap 13% low and 23% (31 cases, and 1 with no value). Over amorphous materials of all sorts, they were 1% high and 2% for 50 bond lengths, and 1% high and 13% for 53 coordination numbers. No formation energy or thermal conductivity was compared.", "properties": {"density": {"bar": "met", "least_change_taken_as_resolved": "12%"}, "Young's modulus": {"bar": "missed, with an error in a change of 21% (23% among films), against a bar of 11% and 64% for predicting no change", "least_change_taken_as_resolved": "26%"}, "refractive index": {"bar": "missed, with an error in a change of 4.1% among films, against a bar of 3.5% and 19% for predicting no change", "least_change_taken_as_resolved": "7%"}, "dielectric constant κ": {"bar": "missed, with an error in a change of 37% (45% among films), against a bar of 15% and 90% for predicting no change", "least_change_taken_as_resolved": "45%"}, "Tauc gap": {"bar": "missed, with an error in a change of 23%, against a bar of 9% and 39% for predicting no change", "least_change_taken_as_resolved": "26%"}, "mean bond length": {"bar": "missed, with an error in a change of 2.7% among films, against a bar of 2% and 22% for predicting no change", "least_change_taken_as_resolved": "4%"}, "mean coordination number": {"bar": "missed, with an error in a change of 13% (15% among films), against a bar of 10% and 69% for predicting no change", "least_change_taken_as_resolved": "17%"}}}, "atoms_in_the_cell": {"Mg": 13, "N": 28, "O": 29, "Si": 29}, "density_g_per_cm3": 2.986, "youngs_modulus_gpa": 174.669, "mean_coordination": 4.333, "mean_bond_length_angstrom": 1.844, "formation_energy_ev_per_atom": -2.025, "static_dielectric_constant": 8.192, "refractive_index": 1.825, "tauc_gap_ev": 5.266, "bulk_modulus_gpa": 118.453, "shear_modulus_gpa": 69.632, "electronic_dielectric_constant": 3.259, "hse06_gap_between_levels_at_gamma_ev": 4.45, "failures": [], "structure_from_the_learned_potential": {"cubic_cell_side_angstrom": 10.348, "positions_angstrom": {"Mg": [[5.797, 1.66, 9.277], [6.861, 8.89, 10.13], [1.8, 8.985, 6.698], [8.758, 10.068, 4.588], [4.688, 1.198, 5.151], [9.3, 3.993, 9.196], [2.022, 3.91, 9.477], [9.272, 5.148, 5.886], [1.693, 3.682, 2.866], [1.821, 3.819, 6.406], [2.277, 8.198, 10.075], [6.895, 6.149, 7.745], [7.137, 2.51, 3.803]], "N": [[9.703, 7.785, 8.044], [6.042, 5.609, 4.112], [7.307, 1.953, 0.278], [3.496, 10.049, 7.318], [5.881, 4.355, 6.82], [7.384, 8.334, 3.873], [0.039, 1.089, 4.538], [1.99, 7.435, 8.235], [10.118, 8.615, 5.399], [2.144, 9.551, 4.459], [7.91, 6.812, 6.106], [2.903, 3.334, 0.988], [7.222, 1.797, 7.645], [8.24, 3.119, 5.402], [8.493, 10.093, 9.253], [2.073, 2.171, 8.382], [6.03, 9.916, 8.523], [0.262, 3.883, 4.403], [4.482, 5.727, 1.341], [9.904, 2.124, 9.492], [6.03, 9.43, 1.586], [0.456, 5.36, 9.538], [2.69, 1.749, 5.683], [8.415, 3.399, 2.529], [1.839, 6.845, 1.109], [5.868, 3.771, 1.781], [3.299, 4.948, 7.936], [4.045, 8.982, 9.944]], "O": [[1.544, 0.725, 1.017], [0.455, 10.332, 7.897], [4.885, 9.748, 4.114], [0.22, 4.852, 1.954], [3.298, 9.376, 2.047], [4.724, 7.5, 7.827], [1.329, 6.925, 4.145], [8.247, 4.478, 7.688], [0.33, 9.011, 2.612], [3.667, 7.355, 3.436], [9.346, 6.857, 0.837], [9.311, 0.45, 1.311], [2.725, 5.244, 3.185], [8.797, 5.828, 3.892], [3.612, 4.863, 5.272], [4.217, 1.067, 0.87], [7.095, 0.58, 3.816], [7.2, 6.988, 9.576], [0.081, 2.559, 6.814], [8.103, 9.596, 6.621], [0.579, 5.484, 6.871], [3.051, 7.11, 5.951], [2.461, 1.749, 3.09], [4.492, 2.271, 7.619], [7.032, 6.354, 1.817], [5.363, 2.936, 4.587], [0.462, 9.098, 10.27], [5.049, 3.74, 9.569], [7.963, 4.621, 0.158]], "Si": [[0.772, 8.454, 4.113], [2.8, 1.671, 1.429], [8.941, 8.11, 6.484], [7.463, 6.767, 4.422], [0.349, 10.01, 1.333], [3.083, 6.351, 2.028], [7.446, 3.259, 6.895], [9.482, 4.48, 3.197], [2.804, 6.241, 4.571], [7.892, 6.237, 0.461], [4.473, 4.05, 0.789], [0.416, 6.018, 0.783], [3.521, 9.04, 3.597], [5.857, 5.405, 2.392], [3.097, 1.344, 7.321], [0.487, 1.67, 8.19], [9.931, 9.271, 8.867], [7.439, 3.333, 1.186], [4.62, 3.909, 7.943], [9.849, 2.548, 5.217], [4.546, 9.165, 8.342], [1.733, 0.972, 4.497], [6.449, 9.534, 3.217], [0.587, 6.46, 8.182], [4.513, 9.753, 0.974], [3.323, 6.638, 7.547], [7.439, 0.156, 7.84], [5.227, 4.446, 5.16], [8.739, 1.178, 10.273]]}}, "structure_relaxed_by_dft": {"cubic_cell_side_angstrom": 10.338, "positions_angstrom": {"Mg": [[5.786, 1.658, 9.263], [6.849, 8.886, 10.12], [1.805, 8.962, 6.677], [8.75, 10.051, 4.582], [4.714, 1.191, 5.157], [9.275, 3.984, 9.192], [2.013, 3.903, 9.457], [9.254, 5.143, 5.881], [1.7, 3.678, 2.869], [1.814, 3.827, 6.375], [2.264, 8.199, 10.057], [6.886, 6.15, 7.746], [7.132, 2.517, 3.804]], "N": [[9.688, 7.774, 8.034], [6.032, 5.608, 4.114], [7.294, 1.957, 0.27], [3.495, 10.027, 7.297], [5.868, 4.352, 6.813], [7.397, 8.339, 3.872], [0.041, 1.087, 4.529], [1.982, 7.424, 8.224], [10.108, 8.611, 5.397], [2.146, 9.538, 4.462], [7.899, 6.795, 6.094], [2.897, 3.336, 0.981], [7.207, 1.792, 7.621], [8.242, 3.137, 5.402], [8.477, 10.085, 9.24], [2.077, 2.153, 8.384], [6.021, 9.906, 8.518], [0.272, 3.881, 4.403], [4.476, 5.731, 1.323], [9.895, 2.119, 9.487], [6.019, 9.42, 1.587], [0.451, 5.352, 9.528], [2.7, 1.747, 5.675], [8.414, 3.395, 2.53], [1.829, 6.852, 1.105], [5.858, 3.765, 1.791], [3.286, 4.934, 7.934], [4.036, 8.969, 9.932]], "O": [[1.539, 0.724, 1.014], [0.45, 10.318, 7.88], [4.889, 9.742, 4.117], [0.233, 4.837, 1.948], [3.293, 9.374, 2.049], [4.726, 7.482, 7.824], [1.33, 6.914, 4.143], [8.225, 4.481, 7.691], [0.338, 9.002, 2.611], [3.677, 7.351, 3.434], [9.334, 6.851, 0.846], [9.293, 0.445, 1.312], [2.724, 5.245, 3.168], [8.794, 5.826, 3.882], [3.601, 4.851, 5.257], [4.216, 1.07, 0.868], [7.09, 0.59, 3.819], [7.187, 6.986, 9.568], [0.095, 2.555, 6.807], [8.092, 9.584, 6.61], [0.571, 5.475, 6.86], [3.058, 7.095, 5.947], [2.464, 1.748, 3.085], [4.489, 2.263, 7.618], [7.018, 6.354, 1.826], [5.365, 2.932, 4.596], [0.451, 9.087, 10.257], [5.053, 3.731, 9.562], [7.95, 4.617, 0.166]], "Si": [[0.772, 8.442, 4.112], [2.795, 1.674, 1.419], [8.928, 8.095, 6.472], [7.458, 6.766, 4.41], [0.345, 9.999, 1.331], [3.082, 6.354, 2.01], [7.435, 3.259, 6.887], [9.483, 4.475, 3.195], [2.807, 6.235, 4.561], [7.878, 6.236, 0.469], [4.47, 4.046, 0.792], [0.416, 6.011, 0.783], [3.522, 9.033, 3.599], [5.84, 5.403, 2.393], [3.096, 1.333, 7.315], [0.491, 1.664, 8.188], [9.913, 9.262, 8.851], [7.43, 3.325, 1.194], [4.614, 3.903, 7.939], [9.845, 2.545, 5.212], [4.54, 9.151, 8.333], [1.735, 0.971, 4.498], [6.451, 9.531, 3.214], [0.577, 6.453, 8.172], [4.503, 9.742, 0.97], [3.32, 6.625, 7.547], [7.425, 0.153, 7.828], [5.222, 4.448, 5.16], [8.724, 1.179, 10.265]]}}, "run_times": ["melt and quench on the learned potential PET-MAD-S 1.6 (with VASP's single points, to correct its pressure), 6 runs (99 to 103 atoms): 4,529 to 5,302 s each on 4 vCPUs (AMD EPYC).", "r²SCAN+rVV10 relaxation in VASP, 6 runs (99 to 103 atoms): 238 to 382 s each on 16 vCPUs (AMD EPYC, Intel Xeon).", "r²SCAN response to a field in VASP, 4 runs (99 to 103 atoms): 469 to 828 s each on 16 vCPUs (AMD EPYC, Intel Xeon).", "r²SCAN+rVV10 force constants in VASP, 4 runs (99 to 103 atoms): 369 to 522 s each on 16 vCPUs (AMD EPYC, Intel Xeon).", "r²SCAN+rVV10 elastic constants in VASP, 6 runs (99 to 103 atoms): 440 to 801 s each on 16 vCPUs (AMD EPYC, Intel Xeon).", "HSE06 levels in VASP, 4 runs (99 to 103 atoms): 97 to 119 s each on 16 vCPUs (AMD EPYC, Intel Xeon).", "r²SCAN optical spectrum in VASP, 4 runs (99 to 103 atoms): 478 to 696 s each on 16 vCPUs (AMD EPYC)."]}